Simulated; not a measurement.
{"property": "capture of carriers at a defect's level", "host": "β-Ga₂O₃", "formula": "Ga2O3", "space_group": "C2/m", "defect": "In on a site of Ga next to Li on a site of Ga", "symbol": "In_Ga–Li_Ga", "level": "(+1/0)", "lies_on": "site 1 of Ga's 2 kinds (4 O at a mean 1.84 Å in the crystal) and site 2 of Ga's 2 kinds (6 O at a mean 2.00 Å in the crystal)", "series": ["Capture at the levels of In_Ga–Li_Ga in β-Ga₂O₃", "Capture at the (+1/0) level of In_Ga in β-Ga₂O₃, alone and with a neighbouring defect", "Capture at the (+1/0) level of Li_Ga in β-Ga₂O₃, alone and with a neighbouring defect"], "method": "Every value is calculated by DFT, and not measured, in our plane-wave PAW DFT code. Each is under its method's name: the screened hybrid HSE06; DD-r²SCAN, which is r²SCAN with a share of 1/ε∞ = 0.265 of unscreened exact exchange; the middle-range hybrid HISS; or plain r²SCAN, whose gap is too narrow. The cell has 170 sites, on r²SCAN's lattice, with one mean-value k-point and smooth cutoffs centred on 510 eV (HSE06 and HISS) and 540 eV (DD-r²SCAN and r²SCAN). Each charge's start came from a search of many sites, shapes and spins in r²SCAN and HSE06, on an earlier build. HSE06 relaxed those starts. To find two states that a downhill path joins, one charge's structure is then given the other charge and relaxed. Each method relaxed both states at those spins, and followed each along the line through the minima, with closed shells kept unpolarised. Lower electronic states were searched for at both minima's structures, and not at the other points. The points take a looser SCF tolerance than the default, which moved a test's energy by under 0.2 meV. Where the carrier leaves its orbital on the defect, the difference of the two curves is extended as a straight line. Levels have Kumagai and Oba's correction (Phys. Rev. B 89, 195205), and count from that method's own band edges. The ions beyond the cell are added, as a second vibration that a point charge displaces, to the relaxation energies, Huang–Rhys factors, light, barriers and cross-sections. Cross-sections follow Alkauskas, Yan and Van de Walle (Phys. Rev. B 90, 075202), on each method's anharmonic curves. All take HSE06's electron–phonon coupling with the bands within 26 meV of the edge, uncorrected for the cell's charge, and a point charge's Sommerfeld factor at HSE06's harmonic mean mass. That analysis is by our own code. There is no spin–orbit coupling, dispersion term, vibrational entropy or narrowing of the gap by vibrations.", "lab_check": {"result": "This kind missed most of the marks that were set before it was compared with measurements. Only its levels passed. The figures are HSE06's, mostly for Si, Ge and GaN, and no gate oxide or silicon nitride was checked.", "levels": "Passed in HSE06 and DD-r²SCAN, and missed in the other two. 55 of 57 were found, and missed by 0.13 eV on average (10% of the gap), and by up to 0.67. DD-r²SCAN's missed by 0.13, HISS's by 0.18 and r²SCAN's by 0.28. Differences within a host missed by 0.14 eV, which is 90% of their mean size, though those over 0.2 eV had the right sign in 93% of pairs. The only three in oxides (Ga₂O₃ and ZnO) were all about 0.4 eV too shallow (34 to 71% of their depth). HSE06's gaps of GaN and AlN are 8% too narrow, and the other hybrids' 5 to 16% too wide. Oxides' gaps may be further off.", "relaxation_energies": "Missed. 20 were too large by 0.17 eV on average (53% of the measured mean), as an offset and not a factor, and the other hybrids' were larger still. In GaN about 0.07 eV of that comes from how the measured ones are defined. Changes within a host were good to 28%, and those over 0.1 eV had the right sign in 96% of pairs. Ten phonon energies were 37% too low, largely as they leave out the ions beyond the cell.", "light": "Missed. All 16 energies were too low, by 0.45 eV on average (17%; DD-r²SCAN's missed by 12% and HISS's by 11%) and by up to 1.3 in ZnO, though changes over 0.2 eV within a host all had the right sign. Ten widths in GaN were within 11% on average, but their order was unreliable.", "cross_sections": "Missed badly. 30 of 44 got a value. The 16 that release under three times their relaxation energy were off by a median factor of 10, and by up to 10⁵. The other 14 were off by a median factor of about 6,000, and by up to 10¹⁰ or more, nearly all too low, as were all 7 at attractive centres.", "barriers": "Missed. The cross-sections' own had a value for only 11, which missed by 0.02 eV on average, or as much as their size. Of the 16 classical barriers on the curves, 8 were under 0.1 eV, and the rest were 0.12 to 2.3 eV. So a high barrier or a small cross-section here doesn't show that the real capture is slow."}, "known_error": "A random sample, of 69 levels of 25 defects, was repeated in HSE06 in a cell about twice as large, at one k-point. In gaps over 2 eV the levels moved by 0.3% of the gap on average, the relaxation energies by 1.5% of their mean and the barriers by 5% of theirs. In narrower gaps those were 1.3%, 7% and 27%, the last mostly in a few cases. Cross-sections typically moved under twofold, but at worst by over 10⁵ (in Ge). By the later, fuller set of those repeats, about one in nine distances between the minima, and one in seven Huang–Rhys factors, moved by 10% or more. Searching 26 crossings in all coordinates changed their barriers by about 20% of their mean, and lowered 5 by over 0.1 eV. In a small cell, VASP's HSE06 repeated 172 sums of the two relaxation energies to 0.3% of their mean in the wider gaps, and to 0.5% in the narrower. In one more it ended in another electronic state, and was 55% higher. A barrier that rests on an extended curve is rough. Searching 61 defects again, with three times the random moves, found a lower state at 7 of their 183 stable charges (4%).", "definitions": "Q is the mass-weighted distance along the straight line from the higher charge's minimum (x = 0) to the lower's (x = 1). A charge's relaxation energy is its energy at the other's structure above its own minimum. Its phonon energy is from the cell's curvature along Q about that minimum, and its Huang–Rhys factor counts the phonons in its relaxation. A barrier on the curves is the least classical energy at which the two states meet, with the carrier at its band's edge. Tunnelling or a crossing off the line can make a real activation energy far lower, and a repulsive centre's field adds to it. Marcus's is (released − λ)²/4λ, for the mean relaxation energy λ, where the two are within twofold. A capture is inverted if it releases more than the final charge's relaxation energy. Light's energies are vertical ones, between the level and that band's edge. They're given where they lie in the gap and both charges keep the carrier on the defect, and don't show that it glows. A width is at half height, for a Gaussian. It takes one vibration along the line for all those in the cell, and so is narrower than they would give wherever soft and stiff ones both take part. A cross-section is for direct capture by many phonons alone, into one final structure, and is the coefficient over √(3kT/m), with the density-of-states mass. It leaves out capture through excited or hydrogen-like states, other vibrations, Auger capture and light, so a real one can be far larger. The carrier is taken to be in its band, though many oxides trap holes by themselves. A host's atom between the sites, with an empty site beside it, has sometimes just swung aside by about 1 Å, with its bonds whole. A small v is a vacancy.", "notes_with_values_in_HSE06_unless_they_name_another_method": ["In this host HSE06 traps a hole with no defect, about 0.24 eV from its band's edge. So a defect binds one only by as much as its level is deeper than that.", "Some of these results are doubtful; see the notes after them."], "band_gap_eV": {"HSE06": 4.21, "DD-r²SCAN": 5.54, "HISS": 5.39, "r²SCAN": 3.02}, "level_above_valence_band_eV": {"HSE06": 0.91, "DD-r²SCAN": 1.7, "HISS": 1.51, "r²SCAN": 0.19}, "distance_between_the_minima_u½Å": {"HSE06": 2.66, "DD-r²SCAN": 2.68, "HISS": 2.73, "r²SCAN": 2.42}, "longest_move_of_an_atom_Å": {"HSE06": 0.22, "DD-r²SCAN": 0.19, "HISS": 0.18, "r²SCAN": 0.21}, "part_of_each_relaxation_energy_from_ions_beyond_the_cell_eV": 0.3, "states": [{"charge": 1, "net_spin_μB": 1, "structure_in_HSE06": "One In lies on a 6-fold site of Ga, with 6 O at 2.04 to 2.54 Å. One Li lies 0.41 Å from a 4-fold site of Ga, with 4 O at 1.75 to 1.86 Å. Those two atoms are 3.45 Å apart. Of the host's other atoms, these have drawn together: O–O from 2.95 to 1.48 Å. Of the host's other atoms, these have drawn apart: Ga–O from 1.94 to 2.70 Å.", "relaxation_is_a_rough_one_from_an_extended_curve_in": "r²SCAN", "relaxation_energy_eV": {"HSE06": 1.04, "DD-r²SCAN": 1.3, "HISS": 1.37, "r²SCAN": 0.75}, "phonon_energy_meV": {"HSE06": 33, "DD-r²SCAN": 34, "HISS": 34, "r²SCAN": 29}, "Huang_Rhys_factor": {"HSE06": 26.0, "DD-r²SCAN": 33.0, "HISS": 35.0, "r²SCAN": 19.0}}, {"charge": 0, "net_spin_μB": 0, "structure_in_HSE06": "One In lies on a 6-fold site of Ga, with 6 O at 2.04 to 2.47 Å. One Li lies 0.44 Å from a 4-fold site of Ga, with 4 O at 1.78 to 1.96 Å. Those two atoms are 3.39 Å apart. Of the host's other atoms, these have drawn together: O–O from 2.95 to 1.48 Å. Of the host's other atoms, these have drawn apart: Ga–O from 1.94 to 2.73 Å.", "relaxation_energy_eV": {"HSE06": 1.41, "DD-r²SCAN": 1.47, "HISS": 1.52, "r²SCAN": 1.16}, "phonon_energy_meV": {"HSE06": 36, "DD-r²SCAN": 39, "HISS": 39, "r²SCAN": 34}, "Huang_Rhys_factor": {"HSE06": 34.0, "DD-r²SCAN": 34.0, "HISS": 35.0, "r²SCAN": 29.0}}], "electron_capture": {"reaction": "In_Ga–Li_Ga(+1) + e⁻ → In_Ga–Li_Ga(0)", "centre": "attractive", "energy_released_eV": {"HSE06": 3.3, "DD-r²SCAN": 3.84, "HISS": 3.88, "r²SCAN": 2.84}, "Marcus's_barrier_eV": {"HSE06": 0.88, "DD-r²SCAN": 1.08, "HISS": 1.02, "r²SCAN": 0.93}, "emitted_light_eV": {"HSE06": 1.89, "DD-r²SCAN": 2.37, "HISS": 2.35, "r²SCAN": 1.68}, "its_width_at_0_K_eV": {"HSE06": 0.61, "DD-r²SCAN": 0.61, "HISS": 0.62, "r²SCAN": 0.59}, "absorbed_light_that_frees_the_carrier_eV": {"DD-r²SCAN": 5.14, "HISS": 5.25}, "doubts_on_the_cross_section": "The coupling along the line is very weak, as it is where symmetry forbids it, so other vibrations, or a band just past the edge, may carry the capture. An attractive centre often captures much faster through its hydrogen-like states.", "direct_multiphonon_cross_section_at_300_K_cm²": {"HSE06": 1.1e-22, "DD-r²SCAN": "under 1e-24", "HISS": "under 1e-24", "r²SCAN": 9.9e-22}, "in_HSE06": {"coupling_eV_per_u½Å": 0.0031, "coupling_taken_at": "In_Ga–Li_Ga(+1)", "Sommerfeld_factor_at_300_K": 7.7, "coefficient_at_300_K_cm³_per_s": 2.6e-15, "cross_section_cm²": {"150 K": 7.2e-24, "450 K": 1.4e-21}, "its_activation_energy_near_300_K_eV": 0.15}}, "hole_capture": {"reaction": "In_Ga–Li_Ga(0) + h⁺ → In_Ga–Li_Ga(+1)", "centre": "neutral", "energy_released_eV": {"HSE06": 0.91, "DD-r²SCAN": 1.7, "HISS": 1.51, "r²SCAN": 0.19}, "barrier_rests_on_an_extended_curve_in": "HSE06, DD-r²SCAN, HISS and r²SCAN", "barrier_on_the_curves_eV": {"HSE06": 0.01, "DD-r²SCAN": 0.04, "HISS": 0.0}, "Marcus's_barrier_eV": {"HSE06": 0.02, "DD-r²SCAN": 0.02, "HISS": 0.0, "r²SCAN": 0.15}, "emitted_light_eV": {"DD-r²SCAN": 0.4, "HISS": 0.14}, "absorbed_light_that_frees_the_carrier_eV": {"HSE06": 2.32, "DD-r²SCAN": 3.17, "HISS": 3.04, "r²SCAN": 1.35}, "direct_multiphonon_cross_section_at_300_K_cm²": {"HSE06": 6.5e-15, "DD-r²SCAN": 4.1e-15, "HISS": 9.3e-15, "r²SCAN": 1.3e-16}, "its_range_among_the_hybrids_in_decades": 0.4, "in_HSE06": {"coupling_eV_per_u½Å": 0.018, "coupling_taken_at": "In_Ga–Li_Ga(+1)", "Sommerfeld_factor_at_300_K": 1.0, "coefficient_at_300_K_cm³_per_s": 3.9e-08, "cross_section_cm²": {"150 K": 9.8e-15, "450 K": 4.9e-15}, "its_activation_energy_near_300_K_eV": -0.02}}, "agreement_between_methods": {"the_level_lies": {"in the gap's lower half": "HSE06, DD-r²SCAN, HISS and r²SCAN"}, "the_lower_barrier_on_the_curves_is": {"the hole's": "HSE06, DD-r²SCAN, HISS and r²SCAN"}, "the_electron's_capture_is": {"inverted": "HSE06, DD-r²SCAN, HISS and r²SCAN"}, "the_hole's_capture_is": {"not inverted": "HSE06 and r²SCAN", "inverted": "DD-r²SCAN and HISS"}, "range_of_λ_among_the_hybrids_as_percent_of_its_mean": 17}, "atoms_in_HSE06": {"orbital_that_takes_the_carrier": "By Löwdin's projections at x = 0.5 and one k-point, which can make like atoms differ, it has 68% on O4 (mostly p) and 15% on O10 (mostly p), and 2% on the half of the atoms that is furthest from the defect.", "bonds_and_near_distances_that_change_most_Å_from_+1_to_0": ["O4–O10 2.45 → 2.86", "Ga3–O4 1.998 → 1.842", "O4–Ga1 1.891 → 1.783", "O3–Li1 1.862 → 1.956", "O4–Li1 1.863 → 1.780", "Ga3–O11 1.954 → 2.034", "Ga2–O10 2.034 → 1.966"], "columns": "atom | place at x = 0, in Å from the defect's middle | move to x = 1, in Å | moments at x = 0 and 1, in μB | Bader charges likewise", "nearest_atoms": ["In1 | -0.07 0.65 1.60 | -0.01 -0.01 -0.10 | 0.00 0.00 | 2.00 2.00", "Li1 | 0.07 -0.65 -1.60 | -0.12 0.04 -0.06 | 0.00 0.00 | 0.88 0.88", "O1 | 1.35 -0.84 -2.77 | -0.03 0.00 0.00 | 0.00 0.00 | -1.38 -1.38", "O2 | -0.72 -2.11 -0.96 | 0.02 0.01 0.02 | 0.00 0.00 | -0.74 -0.74", "O3 | 0.03 -1.40 0.10 | 0.04 -0.01 0.02 | 0.00 0.00 | -0.76 -0.75", "O4 | -1.14 0.76 -1.74 | -0.05 -0.01 0.18 | 0.74 0.00 | -0.86 -1.38", "O5 | -2.05 0.65 1.11 | -0.05 0.00 0.13 | 0.02 0.00 | -1.32 -1.32", "O6 | 0.33 2.28 0.38 | 0.03 0.03 -0.01 | 0.01 0.00 | -1.31 -1.32", "O7 | 1.92 0.60 2.28 | -0.01 -0.01 -0.01 | 0.00 0.00 | -1.33 -1.33", "O8 | -0.19 -0.96 3.02 | 0.00 0.01 -0.01 | 0.00 0.00 | -1.33 -1.33", "O9 | -0.17 2.27 3.08 | -0.01 -0.02 -0.02 | 0.00 0.00 | -1.34 -1.35", "O10 | -0.59 0.67 -4.12 | 0.05 -0.01 -0.22 | 0.17 0.00 | -1.25 -1.34", "Ga1 | -0.10 2.30 -1.38 | -0.09 -0.08 -0.01 | 0.01 0.00 | 1.97 1.97", "Ga2 | 1.44 0.62 -4.04 | -0.04 0.01 -0.01 | 0.00 0.00 | 2.05 2.04", "Ga3 | -3.13 0.68 -1.95 | 0.12 0.01 0.06 | 0.01 0.00 | 2.05 2.04", "O11 | -4.96 0.65 -2.62 | 0.06 0.00 0.01 | 0.00 0.00 | -1.35 -1.34"]}, "curves_in_HSE06": {"columns": "x | Q in u½Å | the cell's energy in eV above its own minimum, of In_Ga–Li_Ga(+1) | of In_Ga–Li_Ga(0). Brackets mark a point that the curve leaves out, as one charge's electrons are changing their state there or before it, and a dash one that wasn't obtained.", "points": ["-1.53 | -4.07 | 2.635 | (6.913)", "-1.16 | -3.08 | 1.424 | (5.232)", "-0.78 | -2.07 | 0.615 | 3.572", "-0.39 | -1.05 | 0.151 | 2.170", "0.00 | 0.00 | 0.000 | 1.109", "0.25 | 0.67 | 0.058 | 0.622", "0.50 | 1.33 | 0.224 | 0.276", "0.75 | 2.00 | 0.482 | 0.069", "1.00 | 2.66 | (0.743) | 0.000", "1.36 | 3.61 | (1.015) | 0.141", "1.73 | 4.62 | – | 0.603", "2.12 | 5.64 | – | 1.404", "2.51 | 6.69 | – | 2.605"]}, "host_crystal": {"primitive_cell_Å": ["0.0000 3.0398 0.0000", "-1.3888 0.0000 5.6410", "6.1283 -1.5199 0.0022"], "supercell_matrix": [[-2, -2, -1], [-4, 1, 0], [1, -1, -2]], "nearest_image_Å": 12.6, "means_over_directions_in_r²SCAN": {"optical_permittivity": 3.78, "static_permittivity": 11.0, "mean_longitudinal_optical_phonon_meV": 80}, "masses_of_one_band_and_valley_in_HSE06": {"electron": {"density_of_states": 0.27, "harmonic_mean": 0.27}, "hole": {"density_of_states": 3.7, "harmonic_mean": 3.6}}}, "notes_on_the_results": {"notes_with_values_in_HSE06_unless_they_name_another_method": ["In_Ga–Li_Ga(+1) is never the lowest charge (a negative U), by at least 0.07 eV: +2 and 0 are equal at 0.98 eV from the valence band's edge.", "The search for starts, in HSE06 or r²SCAN, met a state a little under its own lowest In_Ga–Li_Ga(+1), at this charge or another, in which the host had rearranged further or another defect had formed. That state wasn't taken as a start.", "In the search for starts In_Ga–Li_Ga(+1) had another spin within 0.1 eV, so its spin is undecided.", "In r²SCAN the search's lowest In_Ga–Li_Ga(+1) had a net spin of 3 μB, but that method's values here are at HSE06's spin.", "In the search for starts In_Ga–Li_Ga(0) had another spin within 0.1 eV, so its spin is undecided.", "In r²SCAN the search's lowest In_Ga–Li_Ga(0) had a net spin of 2 μB, but that method's values here are at HSE06's spin.", "In the search for starts this pair at +1 lay above its separated parts at every Fermi level, so there it isn't bound, and would last only while they can't move.", "In HSE06 the carrier changes its orbital on the defect between the minima. The curves keep to one orbital, so barriers beyond that change are less sure."]}, "run_times": ["HSE06 relaxation and search for lower electronic states in our DFT code, 3 runs (170 atoms): 21 to 35 s each on one H100.", "HSE06 in our DFT code: both charges' relaxations, the points of both curves, and the searches for lower electronic states (170 atoms): 191 s on one H100.", "HSE06 relaxation of the perfect supercell, and band edges in the primitive cell, in our DFT code (170 atoms): 19 s on one H200.", "HSE06 electron–phonon couplings with the band edges in our DFT code (170 atoms): 166 s on one H100.", "DD-r²SCAN in our DFT code: both charges' relaxations, the points of both curves, and the searches for lower electronic states (170 atoms): 257 s on one H100.", "DD-r²SCAN relaxation of the perfect supercell, and band edges in the primitive cell, in our DFT code (170 atoms): 17 s on one H200.", "HISS in our DFT code: both charges' relaxations, the points of both curves, and the searches for lower electronic states (170 atoms): 304 s on one H100.", "HISS relaxation of the perfect supercell, and band edges in the primitive cell, in our DFT code (170 atoms): 51 s on one H200.", "r²SCAN in our DFT code: both charges' relaxations, the points of both curves, and the searches for lower electronic states (170 atoms): 906 s on 32 vCPUs (Intel Xeon 6975P-C).", "r²SCAN relaxation of the perfect supercell, and band edges in the primitive cell, in our DFT code (170 atoms): 20 s on 32 vCPUs (AMD EPYC)."]}